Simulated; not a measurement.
{"material": "amorphous Si₀.₇Nd₀.₃O₁.₈₅ on 4H-SiC", "family": "amorphous insulators on GaN and silicon carbide", "design": {"channel": "4H-SiC", "host": "Si", "guest": "Nd", "share": 0.3, "nitrogen": 0}, "what": "one periodic stack of amorphous Si₀.₇Nd₀.₃O₁.₈₅ and 4H-SiC(0001), with two interfaces", "formula": "Nd10C120H24O75Si144", "method": "Quenched from the melt with the learned potential PET-MAD, and partly relaxed in r²SCAN (our DFT code) with the channel's inner planes held. The barriers use this stack's line-up, HSE06 edges for the channel, and dielectric-dependent PBE0 edges for the vibrating glass. The channel is two mirrored halves, whose backs are capped with hydrogen and face each other across a gap.", "check_against_measurements": {"summary": "Barriers for holes were compared with 18 photoemission values from three groups, mostly of simple oxides on GaN. A change of insulator within one group's values was 0.63 eV off, against 1.03 eV for predicting no change, but among the metal oxides alone it was hardly better than predicting no change. Barriers for electrons failed the same check (1.6 eV off, no better than no change), and oxynitrides, the interface's own dipole and the other properties are unchecked.", "properties": {"barrier for holes": {"bar": "missed, with an error in a change of 0.63 eV, where 0.5 was allowed and predicting no change gives 1.03", "least_change_taken_as_resolved": "0.65 eV"}}, "failed": {"barrier for electrons": "an error in a change of 1.63 eV, against a bar of 0.50 and 1.60 for predicting no change"}}, "known_limit": "Against 12 measured cases on GaN and SiC, ten of this method's conduction edges were within about 0.8 eV, as often high as low. MgO's was about 3 eV too low, and that of an oxide of Al and Ti 1.5 eV too high. So a change in the barrier for electrons between insulators was no better than predicting none. Where our DFT code holds a lanthanide's 4f shell in the core, it uses pslibrary's PAW files with an added f projector. That projector was set by agreement with VASP, so a repeat in VASP isn't wholly independent.", "caveats": ["The learned potential treated Nd as La. DFT has Nd with its 4f shell in the core, so the edges leave out any 4f levels.", "By our own rule, a cell is partly crystallised if its cations' strongest Bragg peak is over half a perfect crystal's. Glassy ones have 0.15 to 0.4 of it, and some lie between.", "The hybrid's gaps of these glasses can miss those of real films by about 2 eV either way. Silica's is 9.9 eV against a measured 8.9 (Afanas'ev and Stesmans, 2000), and MgO's barriers on GaN are 2.3 eV for holes and 0.1 for electrons, against a measured 1.2 and 2.8 (Supardan and colleagues, 2019)."], "against_photoemission": "This very pair wasn't compared. In the check's SiO₂ on 4H-SiC, the insulator's conduction edge over the channel's valence edge is 0.13 eV above one group's measured value, and the barrier for holes is 0.88 eV above one group's measured value. This design may miss by another amount.", "quench_ps": 13.8, "partly_crystallised": false, "strongest_bragg_peak_of_the_cations": 0.216, "barriers_ev": {"electrons": 1.687, "holes": 2.969}, "r2scan_gap_at_one_k_point_ev": 2.833, "largest_force_left_ev_angstrom": 0.176, "structure_from_learned_potential": {"lattice_angstrom": [[9.228, 5.328, 0.0], [-9.228, 5.328, 0.0], [0.0, 0.0, 44.548]], "sites_fractional": [["Si", 0.9977, 0.5042, 0.6153], ["Si", 0.1712, 0.8346, 0.6121], ["Si", 0.0042, 0.0063, 0.6132], ["Si", 0.1663, 0.3396, 0.6148], ["Si", 0.3318, 0.6662, 0.6143], ["Si", 0.3353, 0.1659, 0.6147], ["Si", 0.5019, 0.5006, 0.6135], ["Si", 0.6681, 0.8349, 0.6148], ["Si", 0.5037, 0.0044, 0.6133], ["Si", 0.6714, 0.3385, 0.6177], ["Si", 0.8416, 0.6782, 0.6158], ["Si", 0.8304, 0.1678, 0.619], ["C", 0.1671, 0.6666, 0.6], ["C", 0.3363, 0.0022, 0.5991], ["C", 0.1709, 0.1733, 0.6015], ["C", 0.3352, 0.5023, 0.6003], ["C", 0.5006, 0.8344, 0.6016], ["C", 0.502, 0.333, 0.6018], ["C", 0.6709, 0.6696, 0.6014], ["C", 0.8342, 0.0033, 0.6017], ["C", 0.6692, 0.1714, 0.6018], ["C", 0.8327, 0.5068, 0.6017], ["C", 0.0046, 0.8385, 0.6003], ["C", 0.9969, 0.3344, 0.6022], ["Si", 0.1665, 0.6661, 0.5581], ["Si", 0.3342, 0.0007, 0.5576], ["Si", 0.1676, 0.1683, 0.5586], ["Si", 0.3332, 0.5002, 0.5583], ["Si", 0.5, 0.8334, 0.5586], ["Si", 0.5006, 0.3327, 0.559], ["Si", 0.6679, 0.6671, 0.5586], ["Si", 0.8332, 0.0012, 0.559], ["Si", 0.6677, 0.1682, 0.5592], ["Si", 0.8327, 0.5012, 0.5591], ["Si", 0.0001, 0.8334, 0.558], ["Si", 0.9985, 0.3329, 0.5594], ["C", 0.1667, 0.5, 0.5446], ["C", 0.3333, 0.8333, 0.5446], ["C", 0.1667, 1.0, 0.5446], ["C", 0.3333, 0.3333, 0.5446], ["C", 0.5, 0.6667, 0.5446], ["C", 0.5, 0.1667, 0.5446], ["C", 0.6667, 0.5, 0.5446], ["C", 0.8333, 0.8333, 0.5446], ["C", 0.6667, 1.0, 0.5446], ["C", 0.8333, 0.3333, 0.5446], ["C", 0.0, 0.6667, 0.5446], ["C", 0.0, 0.1667, 0.5446], ["Si", 0.1667, 0.5, 0.5021], ["Si", 0.3333, 0.8333, 0.5021], ["Si", 0.1667, 1.0, 0.5021], ["Si", 0.3333, 0.3333, 0.5021], ["Si", 0.5, 0.6667, 0.5021], ["Si", 0.5, 0.1667, 0.5021], ["Si", 0.6667, 0.5, 0.5021], ["Si", 0.8333, 0.8333, 0.5021], ["Si", 0.6667, 1.0, 0.5021], ["Si", 0.8333, 0.3333, 0.5021], ["Si", 0.0, 0.6667, 0.5021], ["Si", 0.0, 0.1667, 0.5021], ["C", 0.1667, 0.6667, 0.488], ["C", 0.3333, 0.0, 0.488], ["C", 0.1667, 0.1667, 0.488], ["C", 0.3333, 0.5, 0.488], ["C", 0.5, 0.8333, 0.488], ["C", 0.5, 0.3333, 0.488], ["C", 0.6667, 0.6667, 0.488], ["C", 0.8333, 0.0, 0.488], ["C", 0.6667, 0.1667, 0.488], ["C", 0.8333, 0.5, 0.488], ["C", 0.0, 0.8333, 0.488], ["C", 0.0, 0.3333, 0.488], ["Si", 0.1667, 0.6667, 0.4456], ["Si", 0.3333, 0.0, 0.4456], ["Si", 0.1667, 0.1667, 0.4456], ["Si", 0.3333, 0.5, 0.4456], ["Si", 0.5, 0.8333, 0.4456], ["Si", 0.5, 0.3333, 0.4456], ["Si", 0.6667, 0.6667, 0.4456], ["Si", 0.8333, 0.0, 0.4456], ["Si", 0.6667, 0.1667, 0.4456], ["Si", 0.8333, 0.5, 0.4456], ["Si", 0.0, 0.8333, 0.4456], ["Si", 0.0, 0.3333, 0.4456], ["C", 1.0, 0.5, 0.4316], ["C", 0.1667, 0.8333, 0.4316], ["C", 0.0, 0.0, 0.4316], ["C", 0.1667, 0.3333, 0.4316], ["C", 0.3333, 0.6667, 0.4316], ["C", 0.3333, 0.1667, 0.4316], ["C", 0.5, 0.5, 0.4316], ["C", 0.6667, 0.8333, 0.4316], ["C", 0.5, 1.0, 0.4316], ["C", 0.6667, 0.3333, 0.4316], ["C", 0.8333, 0.6667, 0.4316], ["C", 0.8333, 0.1667, 0.4316], ["Si", 1.0, 0.5, 0.3891], ["Si", 0.1667, 0.8333, 0.3891], ["Si", 0.0, 0.0, 0.3891], ["Si", 0.1667, 0.3333, 0.3891], ["Si", 0.3333, 0.6667, 0.3891], ["Si", 0.3333, 0.1667, 0.3891], ["Si", 0.5, 0.5, 0.3891], ["Si", 0.6667, 0.8333, 0.3891], ["Si", 0.5, 1.0, 0.3891], ["Si", 0.6667, 0.3333, 0.3891], ["Si", 0.8333, 0.6667, 0.3891], ["Si", 0.8333, 0.1667, 0.3891], ["C", 0.1667, 0.6667, 0.3749], ["C", 0.3333, 0.0, 0.3749], ["C", 0.1667, 0.1667, 0.3749], ["C", 0.3333, 0.5, 0.3749], ["C", 0.5, 0.8333, 0.3749], ["C", 0.5, 0.3333, 0.3749], ["C", 0.6667, 0.6667, 0.3749], ["C", 0.8333, 0.0, 0.3749], ["C", 0.6667, 0.1667, 0.3749], ["C", 0.8333, 0.5, 0.3749], ["C", 0.0, 0.8333, 0.3749], ["C", 0.0, 0.3333, 0.3749], ["H", 0.1667, 0.6667, 0.3509], ["H", 0.3333, 0.0, 0.3509], ["H", 0.1667, 0.1667, 0.3509], ["H", 0.3333, 0.5, 0.3509], ["H", 0.5, 0.8333, 0.3509], ["H", 0.5, 0.3333, 0.3509], ["H", 0.6667, 0.6667, 0.3509], ["H", 0.8333, 0.0, 0.3509], ["H", 0.6667, 0.1667, 0.3509], ["H", 0.8333, 0.5, 0.3509], ["H", 0.0, 0.8333, 0.3509], ["H", 0.0, 0.3333, 0.3509], ["Si", 0.9991, 0.5002, 0.9985], ["Si", 0.1664, 0.8357, 0.0015], ["Si", 0.9996, 0.0027, 0.0019], ["Si", 0.1679, 0.3338, 0.9985], ["Si", 0.3317, 0.6669, 0.0004], ["Si", 0.329, 0.1648, 0.9985], ["Si", 0.5014, 0.4981, 0.9991], ["Si", 0.6575, 0.8276, 0.9975], ["Si", 0.5025, 0.0048, 0.002], ["Si", 0.6652, 0.3326, 0.0009], ["Si", 0.8385, 0.6752, 0.9985], ["Si", 0.834, 0.1678, 0.0013], ["C", 0.1646, 0.6662, 0.0135], ["C", 0.3339, 0.0009, 0.0143], ["C", 0.1662, 0.1682, 0.0145], ["C", 0.3347, 0.5012, 0.0134], ["C", 0.4988, 0.8345, 0.014], ["C", 0.498, 0.3306, 0.0138], ["C", 0.6685, 0.6687, 0.0126], ["C", 0.8276, 0.9967, 0.0129], ["C", 0.669, 0.1695, 0.0157], ["C", 0.8329, 0.5036, 0.0123], ["C", 0.0005, 0.8356, 0.0154], ["C", 0.0008, 0.3351, 0.0134], ["Si", 0.1661, 0.6661, 0.0564], ["Si", 0.3333, 0.0005, 0.0567], ["Si", 0.1671, 0.1674, 0.0565], ["Si", 0.3335, 0.4998, 0.056], ["Si", 0.5002, 0.8333, 0.0566], ["Si", 0.4992, 0.3326, 0.0563], ["Si", 0.6673, 0.6675, 0.0558], ["Si", 0.8316, 0.9988, 0.0562], ["Si", 0.6671, 0.1674, 0.0574], ["Si", 0.8333, 0.501, 0.0559], ["Si", 0.9998, 0.8335, 0.0571], ["Si", 0.0005, 0.334, 0.0562], ["C", 0.1667, 0.5, 0.0705], ["C", 0.3333, 0.8333, 0.0705], ["C", 0.1667, 1.0, 0.0705], ["C", 0.3333, 0.3333, 0.0705], ["C", 0.5, 0.6667, 0.0705], ["C", 0.5, 0.1667, 0.0705], ["C", 0.6667, 0.5, 0.0705], ["C", 0.8333, 0.8333, 0.0705], ["C", 0.6667, 1.0, 0.0705], ["C", 0.8333, 0.3333, 0.0705], ["C", 0.0, 0.6667, 0.0705], ["C", 0.0, 0.1667, 0.0705], ["Si", 0.1667, 0.5, 0.113], ["Si", 0.3333, 0.8333, 0.113], ["Si", 0.1667, 1.0, 0.113], ["Si", 0.3333, 0.3333, 0.113], ["Si", 0.5, 0.6667, 0.113], ["Si", 0.5, 0.1667, 0.113], ["Si", 0.6667, 0.5, 0.113], ["Si", 0.8333, 0.8333, 0.113], ["Si", 0.6667, 1.0, 0.113], ["Si", 0.8333, 0.3333, 0.113], ["Si", 0.0, 0.6667, 0.113], ["Si", 0.0, 0.1667, 0.113], ["C", 0.1667, 0.6667, 0.1272], ["C", 0.3333, 0.0, 0.1272], ["C", 0.1667, 0.1667, 0.1272], ["C", 0.3333, 0.5, 0.1272], ["C", 0.5, 0.8333, 0.1272], ["C", 0.5, 0.3333, 0.1272], ["C", 0.6667, 0.6667, 0.1272], ["C", 0.8333, 0.0, 0.1272], ["C", 0.6667, 0.1667, 0.1272], ["C", 0.8333, 0.5, 0.1272], ["C", 0.0, 0.8333, 0.1272], ["C", 0.0, 0.3333, 0.1272], ["Si", 0.1667, 0.6667, 0.1696], ["Si", 0.3333, 0.0, 0.1696], ["Si", 0.1667, 0.1667, 0.1696], ["Si", 0.3333, 0.5, 0.1696], ["Si", 0.5, 0.8333, 0.1696], ["Si", 0.5, 0.3333, 0.1696], ["Si", 0.6667, 0.6667, 0.1696], ["Si", 0.8333, 0.0, 0.1696], ["Si", 0.6667, 0.1667, 0.1696], ["Si", 0.8333, 0.5, 0.1696], ["Si", 0.0, 0.8333, 0.1696], ["Si", 0.0, 0.3333, 0.1696], ["C", 1.0, 0.5, 0.1836], ["C", 0.1667, 0.8333, 0.1836], ["C", 0.0, 0.0, 0.1836], ["C", 0.1667, 0.3333, 0.1836], ["C", 0.3333, 0.6667, 0.1836], ["C", 0.3333, 0.1667, 0.1836], ["C", 0.5, 0.5, 0.1836], ["C", 0.6667, 0.8333, 0.1836], ["C", 0.5, 1.0, 0.1836], ["C", 0.6667, 0.3333, 0.1836], ["C", 0.8333, 0.6667, 0.1836], ["C", 0.8333, 0.1667, 0.1836], ["Si", 1.0, 0.5, 0.2261], ["Si", 0.1667, 0.8333, 0.2261], ["Si", 0.0, 0.0, 0.2261], ["Si", 0.1667, 0.3333, 0.2261], ["Si", 0.3333, 0.6667, 0.2261], ["Si", 0.3333, 0.1667, 0.2261], ["Si", 0.5, 0.5, 0.2261], ["Si", 0.6667, 0.8333, 0.2261], ["Si", 0.5, 1.0, 0.2261], ["Si", 0.6667, 0.3333, 0.2261], ["Si", 0.8333, 0.6667, 0.2261], ["Si", 0.8333, 0.1667, 0.2261], ["C", 0.1667, 0.6667, 0.2402], ["C", 0.3333, 0.0, 0.2402], ["C", 0.1667, 0.1667, 0.2402], ["C", 0.3333, 0.5, 0.2402], ["C", 0.5, 0.8333, 0.2402], ["C", 0.5, 0.3333, 0.2402], ["C", 0.6667, 0.6667, 0.2402], ["C", 0.8333, 0.0, 0.2402], ["C", 0.6667, 0.1667, 0.2402], ["C", 0.8333, 0.5, 0.2402], ["C", 0.0, 0.8333, 0.2402], ["C", 0.0, 0.3333, 0.2402], ["H", 0.1667, 0.6667, 0.2643], ["H", 0.3333, 0.0, 0.2643], ["H", 0.1667, 0.1667, 0.2643], ["H", 0.3333, 0.5, 0.2643], ["H", 0.5, 0.8333, 0.2643], ["H", 0.5, 0.3333, 0.2643], ["H", 0.6667, 0.6667, 0.2643], ["H", 0.8333, 0.0, 0.2643], ["H", 0.6667, 0.1667, 0.2643], ["H", 0.8333, 0.5, 0.2643], ["H", 0.0, 0.8333, 0.2643], ["H", 0.0, 0.3333, 0.2643], ["O", 0.585, 0.8808, 0.7022], ["Si", 0.3626, 0.5628, 0.8824], ["O", 0.4856, 0.0021, 0.6508], ["Si", 0.4977, 0.5025, 0.6855], ["O", 0.4191, 0.8089, 0.7653], ["Si", 0.2346, 0.5057, 0.6723], ["O", 0.0826, 0.9353, 0.9178], ["O", 0.3508, 0.4988, 0.6948], ["O", 0.1034, 0.6658, 0.9134], ["O", 0.997, 0.5024, 0.962], ["O", 0.344, 0.9687, 0.6988], ["O", 0.5211, 0.377, 0.6993], ["Si", 0.0797, 0.4457, 0.7296], ["O", 0.8254, 0.7707, 0.7803], ["O", 0.3329, 0.1337, 0.6516], ["O", 0.9217, 0.3131, 0.8166], ["Si", 0.0644, 0.6811, 0.8186], ["Si", 0.3334, 0.9873, 0.6627], ["O", 0.2298, 0.8662, 0.8737], ["O", 0.6151, 0.0623, 0.8569], ["O", 0.1536, 0.846, 0.9647], ["O", 0.3161, 0.5284, 0.7813], ["O", 0.9963, 0.9909, 0.9651], ["O", 0.2075, 0.6835, 0.8055], ["O", 0.616, 0.2771, 0.8272], ["O", 0.8111, 0.5602, 0.7431], ["O", 0.2755, 0.6444, 0.873], ["O", 0.1782, 0.2267, 0.7834], ["Nd", 0.352, 0.0117, 0.9229], ["O", 0.0956, 0.845, 0.8228], ["O", 0.5027, 0.4971, 0.6497], ["O", 0.922, 0.018, 0.8038], ["O", 0.8461, 0.9027, 0.6962], ["O", 0.1509, 0.3472, 0.739], ["Nd", 0.6091, 0.4565, 0.9221], ["O", 0.8713, 0.72, 0.6547], ["O", 0.6366, 0.8457, 0.7966], ["O", 0.5157, 0.4957, 0.9635], ["O", 0.6215, 0.805, 0.9601], ["O", 0.6555, 0.4886, 0.7939], ["Nd", 0.85, 0.5092, 0.6894], ["Si", 0.4496, 0.2789, 0.7295], ["O", 0.6649, 0.8234, 0.651], ["O", 0.768, 0.7871, 0.8394], ["O", 0.1561, 0.0695, 0.8585], ["O", 0.9924, 0.5214, 0.6508], ["Si", 0.2179, 0.9748, 0.7193], ["O", 0.3973, 0.348, 0.8226], ["Si", 0.6629, 0.6594, 0.8628], ["Si", 0.581, 0.935, 0.7764], ["Si", 0.0186, 0.8623, 0.9494], ["O", 0.5255, 0.032, 0.965], ["O", 0.6685, 0.3116, 0.9634], ["Si", 0.5615, 0.4011, 0.8242], ["O", 0.3179, 0.1516, 0.9626], ["O", 0.8313, 0.4674, 0.9119], ["O", 0.2668, 0.3921, 0.8778], ["Nd", 0.8468, 0.315, 0.8692], ["O", 0.5668, 0.0519, 0.7981], ["O", 0.5035, 0.6445, 0.8597], ["O", 0.1526, 0.917, 0.7515], ["O", 0.8154, 0.1638, 0.9642], ["Nd", 0.6613, 0.113, 0.6993], ["O", 0.4093, 0.2353, 0.9074], ["O", 0.7196, 0.7104, 0.8958], ["O", 0.4264, 0.5926, 0.9171], ["O", 0.6321, 0.6525, 0.6972], ["Si", 0.672, 0.8149, 0.6872], ["O", 0.6856, 0.3499, 0.6541], ["Si", 0.1589, 0.6924, 0.8794], ["O", 0.1701, 0.3608, 0.6516], ["O", 0.809, 0.1556, 0.655], ["Si", 0.2755, 0.375, 0.7654], ["Nd", 0.1763, 0.2197, 0.9208], ["O", 0.0158, 0.0076, 0.6497], ["Si", 0.9538, 0.8793, 0.6736], ["O", 0.9045, 0.3518, 0.7287], ["Nd", 0.7822, 0.2961, 0.7795], ["Si", 0.2778, 0.6575, 0.7758], ["Si", 0.4669, 0.7322, 0.9398], ["Nd", 0.7141, 0.9585, 0.892], ["O", 0.3658, 0.0418, 0.8319], ["O", 0.6708, 0.1537, 0.915], ["O", 0.1487, 0.59, 0.7507], ["Si", 0.6777, 0.1698, 0.9503], ["O", 0.9161, 0.1406, 0.8738], ["O", 0.2803, 0.1505, 0.721], ["O", 0.4193, 0.3835, 0.7515], ["O", 0.1226, 0.5115, 0.696], ["O", 0.5572, 0.2206, 0.7377], ["Nd", 0.1247, 0.2435, 0.8359], ["Si", 0.5345, 0.0974, 0.8313], ["O", 0.1922, 0.8474, 0.6489], ["O", 0.7025, 0.0461, 0.7531], ["Si", 0.7874, 0.8578, 0.8068], ["O", 0.3179, 0.6493, 0.6512], ["O", 0.9271, 0.5937, 0.7967], ["Si", 0.986, 0.4992, 0.9257], ["O", 0.3353, 0.6786, 0.9637], ["O", 0.1657, 0.3276, 0.9627], ["O", 0.6511, 0.5058, 0.8534], ["O", 0.4799, 0.8542, 0.9169], ["Nd", 0.0136, 0.0296, 0.757], ["O", 0.0339, 0.6104, 0.8527], ["Si", 0.2074, 0.9632, 0.8473], ["O", 0.0761, 0.8926, 0.6967], ["O", 0.0228, 0.3902, 0.9083], ["O", 0.8709, 0.7089, 0.961], ["Si", 0.8024, 0.6068, 0.7763]]}, "structure_after_r2scan": {"lattice_angstrom": [[9.228, 5.328, 0.0], [-9.228, 5.328, 0.0], [0.0, 0.0, 44.548]], "sites_fractional": [["Si", 0.0001, 0.5029, 0.6153], ["Si", 0.1712, 0.8326, 0.6124], ["Si", 0.0029, 0.0028, 0.614], ["Si", 0.1655, 0.3366, 0.6149], ["Si", 0.3303, 0.6631, 0.615], ["Si", 0.3346, 0.1639, 0.6152], ["Si", 0.5005, 0.4985, 0.6142], ["Si", 0.6679, 0.8324, 0.6154], ["Si", 0.5038, 0.0028, 0.6138], ["Si", 0.6716, 0.3368, 0.6185], ["Si", 0.8404, 0.6745, 0.6161], ["Si", 0.8301, 0.1658, 0.6196], ["C", 0.1678, 0.6658, 0.5999], ["C", 0.3364, 0.0008, 0.5994], ["C", 0.1697, 0.17, 0.602], ["C", 0.3347, 0.5002, 0.6005], ["C", 0.5002, 0.8324, 0.6023], ["C", 0.5018, 0.3317, 0.6024], ["C", 0.6698, 0.6671, 0.6018], ["C", 0.8339, 0.0012, 0.6023], ["C", 0.669, 0.1698, 0.6023], ["C", 0.8334, 0.5044, 0.6022], ["C", 0.004, 0.836, 0.6007], ["C", 0.9968, 0.3323, 0.6022], ["Si", 0.1668, 0.666, 0.5582], ["Si", 0.3342, 0.0005, 0.5579], ["Si", 0.1674, 0.1677, 0.5589], ["Si", 0.3331, 0.4999, 0.5585], ["Si", 0.4998, 0.8329, 0.559], ["Si", 0.5005, 0.3324, 0.5593], ["Si", 0.6678, 0.6666, 0.5589], ["Si", 0.8332, 0.0009, 0.5594], ["Si", 0.6677, 0.1679, 0.5595], ["Si", 0.8327, 0.5007, 0.5593], ["Si", 1.0, 0.833, 0.5583], ["Si", 0.9984, 0.3324, 0.5595], ["C", 0.1667, 0.5, 0.5446], ["C", 0.3333, 0.8333, 0.5446], ["C", 0.1667, 1.0, 0.5446], ["C", 0.3333, 0.3333, 0.5446], ["C", 0.5, 0.6667, 0.5446], ["C", 0.5, 0.1667, 0.5446], ["C", 0.6667, 0.5, 0.5446], ["C", 0.8333, 0.8333, 0.5446], ["C", 0.6667, 1.0, 0.5446], ["C", 0.8333, 0.3333, 0.5446], ["C", 0.0, 0.6667, 0.5446], ["C", 0.0, 0.1667, 0.5446], ["Si", 0.1667, 0.5, 0.5021], ["Si", 0.3333, 0.8333, 0.5021], ["Si", 0.1667, 1.0, 0.5021], ["Si", 0.3333, 0.3333, 0.5021], ["Si", 0.5, 0.6667, 0.5021], ["Si", 0.5, 0.1667, 0.5021], ["Si", 0.6667, 0.5, 0.5021], ["Si", 0.8333, 0.8333, 0.5021], ["Si", 0.6667, 1.0, 0.5021], ["Si", 0.8333, 0.3333, 0.5021], ["Si", 0.0, 0.6667, 0.5021], ["Si", 0.0, 0.1667, 0.5021], ["C", 0.1667, 0.6667, 0.488], ["C", 0.3333, 0.0, 0.488], ["C", 0.1667, 0.1667, 0.488], ["C", 0.3333, 0.5, 0.488], ["C", 0.5, 0.8333, 0.488], ["C", 0.5, 0.3333, 0.488], ["C", 0.6667, 0.6667, 0.488], ["C", 0.8333, 0.0, 0.488], ["C", 0.6667, 0.1667, 0.488], ["C", 0.8333, 0.5, 0.488], ["C", 0.0, 0.8333, 0.488], ["C", 0.0, 0.3333, 0.488], ["Si", 0.1667, 0.6667, 0.4456], ["Si", 0.3333, 0.0, 0.4456], ["Si", 0.1667, 0.1667, 0.4456], ["Si", 0.3333, 0.5, 0.4456], ["Si", 0.5, 0.8333, 0.4456], ["Si", 0.5, 0.3333, 0.4456], ["Si", 0.6667, 0.6667, 0.4456], ["Si", 0.8333, 0.0, 0.4456], ["Si", 0.6667, 0.1667, 0.4456], ["Si", 0.8333, 0.5, 0.4456], ["Si", 0.0, 0.8333, 0.4456], ["Si", 0.0, 0.3333, 0.4456], ["C", 1.0, 0.5, 0.4316], ["C", 0.1667, 0.8333, 0.4316], ["C", 0.0, 0.0, 0.4316], ["C", 0.1667, 0.3333, 0.4316], ["C", 0.3333, 0.6667, 0.4316], ["C", 0.3333, 0.1667, 0.4316], ["C", 0.5, 0.5, 0.4316], ["C", 0.6667, 0.8333, 0.4316], ["C", 0.5, 1.0, 0.4316], ["C", 0.6667, 0.3333, 0.4316], ["C", 0.8333, 0.6667, 0.4316], ["C", 0.8333, 0.1667, 0.4316], ["Si", 1.0, 0.5, 0.3891], ["Si", 0.1667, 0.8333, 0.3891], ["Si", 0.0, 0.0, 0.3891], ["Si", 0.1667, 0.3333, 0.3891], ["Si", 0.3333, 0.6667, 0.3891], ["Si", 0.3333, 0.1667, 0.3891], ["Si", 0.5, 0.5, 0.3891], ["Si", 0.6667, 0.8333, 0.3891], ["Si", 0.5, 1.0, 0.3891], ["Si", 0.6667, 0.3333, 0.3891], ["Si", 0.8333, 0.6667, 0.3891], ["Si", 0.8333, 0.1667, 0.3891], ["C", 0.1667, 0.6667, 0.3749], ["C", 0.3333, 0.0, 0.3749], ["C", 0.1667, 0.1667, 0.3749], ["C", 0.3333, 0.5, 0.3749], ["C", 0.5, 0.8333, 0.3749], ["C", 0.5, 0.3333, 0.3749], ["C", 0.6667, 0.6667, 0.3749], ["C", 0.8333, 0.0, 0.3749], ["C", 0.6667, 0.1667, 0.3749], ["C", 0.8333, 0.5, 0.3749], ["C", 0.0, 0.8333, 0.3749], ["C", 0.0, 0.3333, 0.3749], ["H", 0.1667, 0.6667, 0.3509], ["H", 0.3333, 0.0, 0.3509], ["H", 0.1667, 0.1667, 0.3509], ["H", 0.3333, 0.5, 0.3509], ["H", 0.5, 0.8333, 0.3509], ["H", 0.5, 0.3333, 0.3509], ["H", 0.6667, 0.6667, 0.3509], ["H", 0.8333, 0.0, 0.3509], ["H", 0.6667, 0.1667, 0.3509], ["H", 0.8333, 0.5, 0.3509], ["H", 0.0, 0.8333, 0.3509], ["H", 0.0, 0.3333, 0.3509], ["Si", 0.997, 0.4977, 0.998], ["Si", 0.1658, 0.8334, 0.0017], ["Si", 0.9987, 0.0012, 0.0018], ["Si", 0.1667, 0.3315, 0.9981], ["Si", 0.3301, 0.6645, 0.0004], ["Si", 0.3272, 0.162, 0.9985], ["Si", 0.5009, 0.4964, 0.9993], ["Si", 0.6555, 0.8247, 0.9976], ["Si", 0.5004, 0.0023, 0.0019], ["Si", 0.6632, 0.3301, 0.0005], ["Si", 0.8374, 0.6732, 0.9986], ["Si", 0.832, 0.1659, 0.0008], ["C", 0.1629, 0.6638, 0.0133], ["C", 0.3328, 0.9989, 0.0143], ["C", 0.165, 0.1664, 0.0145], ["C", 0.3337, 0.4993, 0.0133], ["C", 0.4972, 0.8328, 0.0139], ["C", 0.4966, 0.3284, 0.0136], ["C", 0.6678, 0.6671, 0.0128], ["C", 0.8267, 0.9953, 0.0126], ["C", 0.6672, 0.1674, 0.0155], ["C", 0.8314, 0.5012, 0.012], ["C", 0.9999, 0.8342, 0.0153], ["C", 0.9994, 0.3333, 0.013], ["Si", 0.1657, 0.6655, 0.0562], ["Si", 0.3332, 0.0001, 0.0566], ["Si", 0.1669, 0.1671, 0.0564], ["Si", 0.3333, 0.4994, 0.0559], ["Si", 0.4998, 0.833, 0.0564], ["Si", 0.4989, 0.332, 0.0561], ["Si", 0.6673, 0.6672, 0.0558], ["Si", 0.8314, 0.9985, 0.056], ["Si", 0.6668, 0.1671, 0.0572], ["Si", 0.8328, 0.5004, 0.0557], ["Si", 0.9997, 0.8332, 0.057], ["Si", 0.0002, 0.3336, 0.0559], ["C", 0.1667, 0.5, 0.0705], ["C", 0.3333, 0.8333, 0.0705], ["C", 0.1667, 1.0, 0.0705], ["C", 0.3333, 0.3333, 0.0705], ["C", 0.5, 0.6667, 0.0705], ["C", 0.5, 0.1667, 0.0705], ["C", 0.6667, 0.5, 0.0705], ["C", 0.8333, 0.8333, 0.0705], ["C", 0.6667, 1.0, 0.0705], ["C", 0.8333, 0.3333, 0.0705], ["C", 0.0, 0.6667, 0.0705], ["C", 0.0, 0.1667, 0.0705], ["Si", 0.1667, 0.5, 0.113], ["Si", 0.3333, 0.8333, 0.113], ["Si", 0.1667, 1.0, 0.113], ["Si", 0.3333, 0.3333, 0.113], ["Si", 0.5, 0.6667, 0.113], ["Si", 0.5, 0.1667, 0.113], ["Si", 0.6667, 0.5, 0.113], ["Si", 0.8333, 0.8333, 0.113], ["Si", 0.6667, 1.0, 0.113], ["Si", 0.8333, 0.3333, 0.113], ["Si", 0.0, 0.6667, 0.113], ["Si", 0.0, 0.1667, 0.113], ["C", 0.1667, 0.6667, 0.1272], ["C", 0.3333, 0.0, 0.1272], ["C", 0.1667, 0.1667, 0.1272], ["C", 0.3333, 0.5, 0.1272], ["C", 0.5, 0.8333, 0.1272], ["C", 0.5, 0.3333, 0.1272], ["C", 0.6667, 0.6667, 0.1272], ["C", 0.8333, 0.0, 0.1272], ["C", 0.6667, 0.1667, 0.1272], ["C", 0.8333, 0.5, 0.1272], ["C", 0.0, 0.8333, 0.1272], ["C", 0.0, 0.3333, 0.1272], ["Si", 0.1667, 0.6667, 0.1696], ["Si", 0.3333, 0.0, 0.1696], ["Si", 0.1667, 0.1667, 0.1696], ["Si", 0.3333, 0.5, 0.1696], ["Si", 0.5, 0.8333, 0.1696], ["Si", 0.5, 0.3333, 0.1696], ["Si", 0.6667, 0.6667, 0.1696], ["Si", 0.8333, 0.0, 0.1696], ["Si", 0.6667, 0.1667, 0.1696], ["Si", 0.8333, 0.5, 0.1696], ["Si", 0.0, 0.8333, 0.1696], ["Si", 0.0, 0.3333, 0.1696], ["C", 1.0, 0.5, 0.1836], ["C", 0.1667, 0.8333, 0.1836], ["C", 0.0, 0.0, 0.1836], ["C", 0.1667, 0.3333, 0.1836], ["C", 0.3333, 0.6667, 0.1836], ["C", 0.3333, 0.1667, 0.1836], ["C", 0.5, 0.5, 0.1836], ["C", 0.6667, 0.8333, 0.1836], ["C", 0.5, 1.0, 0.1836], ["C", 0.6667, 0.3333, 0.1836], ["C", 0.8333, 0.6667, 0.1836], ["C", 0.8333, 0.1667, 0.1836], ["Si", 1.0, 0.5, 0.2261], ["Si", 0.1667, 0.8333, 0.2261], ["Si", 0.0, 0.0, 0.2261], ["Si", 0.1667, 0.3333, 0.2261], ["Si", 0.3333, 0.6667, 0.2261], ["Si", 0.3333, 0.1667, 0.2261], ["Si", 0.5, 0.5, 0.2261], ["Si", 0.6667, 0.8333, 0.2261], ["Si", 0.5, 1.0, 0.2261], ["Si", 0.6667, 0.3333, 0.2261], ["Si", 0.8333, 0.6667, 0.2261], ["Si", 0.8333, 0.1667, 0.2261], ["C", 0.1667, 0.6667, 0.2402], ["C", 0.3333, 0.0, 0.2402], ["C", 0.1667, 0.1667, 0.2402], ["C", 0.3333, 0.5, 0.2402], ["C", 0.5, 0.8333, 0.2402], ["C", 0.5, 0.3333, 0.2402], ["C", 0.6667, 0.6667, 0.2402], ["C", 0.8333, 0.0, 0.2402], ["C", 0.6667, 0.1667, 0.2402], ["C", 0.8333, 0.5, 0.2402], ["C", 0.0, 0.8333, 0.2402], ["C", 0.0, 0.3333, 0.2402], ["H", 0.1667, 0.6667, 0.2643], ["H", 0.3333, 0.0, 0.2643], ["H", 0.1667, 0.1667, 0.2643], ["H", 0.3333, 0.5, 0.2643], ["H", 0.5, 0.8333, 0.2643], ["H", 0.5, 0.3333, 0.2643], ["H", 0.6667, 0.6667, 0.2643], ["H", 0.8333, 0.0, 0.2643], ["H", 0.6667, 0.1667, 0.2643], ["H", 0.8333, 0.5, 0.2643], ["H", 0.0, 0.8333, 0.2643], ["H", 0.0, 0.3333, 0.2643], ["O", 0.5849, 0.8791, 0.7027], ["Si", 0.3492, 0.5458, 0.8826], ["O", 0.487, 0.0028, 0.6516], ["Si", 0.489, 0.4967, 0.686], ["O", 0.4116, 0.8015, 0.7639], ["Si", 0.225, 0.4961, 0.6725], ["O", 0.0894, 0.9366, 0.9183], ["O", 0.3413, 0.4916, 0.6956], ["O", 0.0926, 0.6596, 0.9127], ["O", 0.9912, 0.4984, 0.9614], ["O", 0.3426, 0.9637, 0.6993], ["O", 0.5059, 0.3664, 0.6993], ["Si", 0.0744, 0.4273, 0.7316], ["O", 0.8205, 0.7536, 0.7817], ["O", 0.331, 0.1306, 0.6522], ["O", 0.9077, 0.293, 0.8199], ["Si", 0.0644, 0.6725, 0.8178], ["Si", 0.3331, 0.9851, 0.6631], ["O", 0.2251, 0.8604, 0.8736], ["O", 0.5956, 0.0485, 0.8562], ["O", 0.1547, 0.8434, 0.9646], ["O", 0.3203, 0.5254, 0.7825], ["O", 0.9974, 0.9887, 0.9649], ["O", 0.2108, 0.6785, 0.8059], ["O", 0.6096, 0.2663, 0.826], ["O", 0.8327, 0.5773, 0.7386], ["O", 0.2721, 0.6388, 0.8742], ["O", 0.1715, 0.2179, 0.7878], ["Nd", 0.3492, 0.004, 0.9236], ["O", 0.0872, 0.8333, 0.8227], ["O", 0.4985, 0.4954, 0.6504], ["O", 0.9146, 0.0064, 0.8034], ["O", 0.8433, 0.8923, 0.6973], ["O", 0.1467, 0.3321, 0.7429], ["Nd", 0.6037, 0.4526, 0.9226], ["O", 0.8694, 0.7098, 0.6556], ["O", 0.6315, 0.8363, 0.7932], ["O", 0.5175, 0.4943, 0.9637], ["O", 0.6167, 0.7976, 0.9604], ["O", 0.6693, 0.4605, 0.7874], ["Nd", 0.8609, 0.5042, 0.6887], ["Si", 0.4423, 0.2682, 0.7294], ["O", 0.6672, 0.82, 0.6517], ["O", 0.7475, 0.7913, 0.84], ["O", 0.1419, 0.0578, 0.8582], ["O", 0.0046, 0.5206, 0.6509], ["Si", 0.2135, 0.9621, 0.7199], ["O", 0.4094, 0.361, 0.8154], ["Si", 0.6522, 0.6448, 0.8605], ["Si", 0.5734, 0.9272, 0.7743], ["Si", 0.0198, 0.8599, 0.9495], ["O", 0.52, 0.0281, 0.9645], ["O", 0.6637, 0.3069, 0.9627], ["Si", 0.5687, 0.3976, 0.8185], ["O", 0.3133, 0.1441, 0.9625], ["O", 0.819, 0.4594, 0.9118], ["O", 0.2474, 0.375, 0.8785], ["Nd", 0.8254, 0.2976, 0.8712], ["O", 0.5582, 0.0406, 0.7973], ["O", 0.4882, 0.6193, 0.8594], ["O", 0.1517, 0.9034, 0.7523], ["O", 0.8101, 0.1613, 0.9638], ["Nd", 0.6602, 0.11, 0.6993], ["O", 0.4085, 0.231, 0.9083], ["O", 0.7057, 0.6861, 0.8941], ["O", 0.4202, 0.583, 0.917], ["O", 0.6217, 0.6461, 0.6984], ["Si", 0.6693, 0.8097, 0.6879], ["O", 0.6883, 0.3495, 0.6552], ["Si", 0.1523, 0.6848, 0.8789], ["O", 0.1669, 0.3525, 0.6517], ["O", 0.8089, 0.1541, 0.6557], ["Si", 0.2787, 0.3656, 0.77], ["Nd", 0.18, 0.2079, 0.9219], ["O", 0.0118, 0.9988, 0.6507], ["Si", 0.9501, 0.8696, 0.6743], ["O", 0.898, 0.3369, 0.7314], ["Nd", 0.7734, 0.2779, 0.7804], ["Si", 0.2762, 0.6486, 0.7756], ["Si", 0.4636, 0.7244, 0.9398], ["Nd", 0.6839, 0.9326, 0.8861], ["O", 0.3536, 0.0363, 0.8308], ["O", 0.66, 0.1438, 0.9141], ["O", 0.1445, 0.5755, 0.7514], ["Si", 0.6724, 0.1644, 0.9494], ["O", 0.8944, 0.1243, 0.8745], ["O", 0.2705, 0.137, 0.7226], ["O", 0.4134, 0.3674, 0.7529], ["O", 0.1076, 0.4872, 0.6972], ["O", 0.5541, 0.2129, 0.7362], ["Nd", 0.0843, 0.2184, 0.838], ["Si", 0.5208, 0.0871, 0.8297], ["O", 0.1941, 0.844, 0.6492], ["O", 0.6954, 0.046, 0.7522], ["Si", 0.7783, 0.8466, 0.8055], ["O", 0.3117, 0.6416, 0.652], ["O", 0.9341, 0.5848, 0.7943], ["Si", 0.9757, 0.4934, 0.9251], ["O", 0.3323, 0.6744, 0.9636], ["O", 0.1655, 0.3227, 0.9624], ["O", 0.6626, 0.5106, 0.8461], ["O", 0.4764, 0.8474, 0.917], ["Nd", 0.0284, 0.0284, 0.7591], ["O", 0.0306, 0.6012, 0.852], ["Si", 0.1969, 0.9543, 0.847], ["O", 0.0727, 0.8813, 0.6972], ["O", 0.0089, 0.3835, 0.907], ["O", 0.8715, 0.7079, 0.961], ["Si", 0.8144, 0.6004, 0.7729]]}, "definitions": "The barrier for holes is the channel's valence edge less the insulator's, and that for electrons is the insulator's conduction edge less the channel's. By our own rule, the glass's valence edge passes over one filled level for every 20 anions, which in oxides usually puts it 0.2 to 0.7 eV under the highest, and with nitrogen can put it further. Its conduction edge passes over up to as many empty levels that are spread over fewer than ten atoms.", "run_times": ["r²SCAN and HSE06 on the channel's crystal in our DFT code (8 atoms): 8 s on 16 vCPUs (Intel Xeon).", "melt, quench and vibrations of the glass with PET-MAD, 6 runs (114 atoms): 889 to 2,690 s each on 4 vCPUs (AMD EPYC, Intel Xeon).", "r²SCAN relaxation of the glass in our DFT code, 6 runs (114 atoms): 213 to 522 s each on 16 vCPUs (AMD EPYC, Intel Xeon).", "levels of the glass in our DFT code, once with HSE06 and twice with dielectric-dependent PBE0, 6 runs (114 atoms): 243 to 444 s each on 16 vCPUs (AMD EPYC, Intel Xeon).", "melt and quench of the insulator on the channel with PET-MAD, 10 runs (277 atoms): 1,425 to 2,249 s each on 16 vCPUs (AMD EPYC).", "r²SCAN relaxation of the stack in our DFT code, 10 runs (373 atoms): 254 to 602 s each on 16 vCPUs (Intel Xeon)."]}